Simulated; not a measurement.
{"material": "amorphous SiO₂/largely crystalline HfO₂ with an oxide layer of 50% Tm and 50% Zr", "family": "dipole layers between amorphous silica and largely crystalline hafnia", "design": {"dopant": "Tm", "codopant": "Zr", "share": 50}, "added_cations_1e14_per_cm2": {"Tm": 3.63, "Zr": 3.63}, "method": "Learned potentials made this structure. NEP89 quenched the two films, and PET-MAD relaxed them, and then, with every mass set to 25 u, melted the middle of the stack at 5000 K, held it at 3200 K for 4.5 ps, cooled it to 1400 K in 9 ps and then to 100 K, and relaxed it. r²SCAN in our DFT code at 500 eV (PAW, Γ point, dipole correction) then relaxed it for up to 12 steps, towards 0.12 eV/Å. Atoms tagged 0 stayed where the potentials put them, and those tagged 2 moved as one body. The undoped stacks' and crystalline oxides' values were calculated beforehand in our DFT code, with the same PAW files. A threshold shift is the vacuum step of a blank, which is the same stack with a layer of HfO₂, less this stack's. The learned potential is poor for open 4f shells, so it melted Lu in place of Tm, and only the DFT relaxation tells the two apart. There Tm is trivalent, with its 4f electrons held in the core, so their levels are left out of the gap.", "check_against_measurements": "This method missed its check: for six elements, differences between mean shifts were 0.32 V off, where 0.25 was allowed and predicting no change gives 0.44. That supports a large change's direction, and not its size. The other quantities are unchecked. No measured shift was compared for Tm. No measured shift was compared for Zr.", "limits": "There is no silicon channel, gate metal or fixed charge, and the layer was put at the interface by hand. The potentials have no explicit long-range electrostatics. PET-MAD's energies favour large dipoles more than r²SCAN's do, so it probably exaggerates differences between layers. The slab's free faces can set its gap. The melt's height is fixed by an assumed volume for each oxide, which the added thickness mostly repeats.", "note": "This is one small glass. Its step scatters from glass to glass by 0.6 to 1.2 V, depending on the layer, so only the mean of many is a prediction. A state's shares are as our DFT code divides it among the atoms, and another division would give other shares.", "caution": "Some of these results are doubtful; see the notes after them.", "zero_of_the_shifts": "The blank only adds HfO₂ to HfO₂, which should shift nothing, yet its vacuum step lies 0.26 ± 0.05 V from that of the stack with no layer, for an unknown cause. So the zero of these shifts is unsure by about that much, and those from the blank were mostly more negative than the measured ones. This layer's mean shift is negative from the blank and positive from the stack with no layer, so the calculation doesn't show which way it moves a threshold.", "threshold_shift_of_all_cells_V": {"mean": -0.135, "standard_error": 0.071, "cells": 128, "mean_from_the_stack_with_no_layer": 0.13}, "r2SCAN": {"vacuum_step_hafnia_less_silica_eV": -0.73, "slab_gap_eV": 4.406, "highest_filled_state_shares": {"O": 0.94, "Si": 0.0, "Hf": 0.02, "Tm": 0.0, "Zr": 0.03}, "lowest_empty_state_shares": {"O": 0.4, "Si": 0.02, "Hf": 0.07, "Tm": 0.02, "Zr": 0.49}, "threshold_shift_V": -1.175, "largest_force_left_eV_per_angstrom": 0.627, "dopants": {"Tm": {"effective_coordination_number": 4.95, "oxygen_bond_angstrom": 2.202, "share_of_its_oxygens_on_Si": 0.32, "share_of_its_oxygens_on_Hf": 0.58}, "Zr": {"effective_coordination_number": 4.74, "oxygen_bond_angstrom": 2.067, "share_of_its_oxygens_on_Si": 0.59, "share_of_its_oxygens_on_Hf": 0.29}}, "Si_O_Si_bridges": 40, "oxygens_on_one_Si": 16, "O_O_bonds": 0}, "structure_from_the_learned_potentials": {"cell_angstrom": [10.5, 10.5, 29.0], "elements": "O O O O O Si O Si O O O O Si O Si O Si O Si O O O O Si O Si Si Si O Si O O O Si O Si Si O Si Si O O Si O O Si O Si O O O O O O O Si Si O O O O Si O O O O O O Si O O Si O Hf O O O O Hf Hf O O Hf O O Hf O O Hf O Hf O O O O O Hf O Hf O O O O O O O Hf O O O Hf Hf Hf O O Hf O Hf Hf O O O Hf Hf Hf O O O O O O Hf Hf Hf O O Hf O O O O O O Hf O Tm Tm O O O O O O O O O O Tm O Zr Tm Zr O Zr Zr O", "tags": "0001011101010110011000000001011011100000001011011100110001011111101111011222212112112211212122221211222212212112211212122211112221121112111112121111111111111111111111", "positions_angstrom": [[1.98, 3.914, 7.859], [7.871, 2.614, 7.976], [5.545, 5.747, 6.481], [5.61, 8.531, 10.449], [4.013, 0.08, 5.9], [5.694, 1.247, 11.433], [3.8, 3.221, 10.662], [4.266, 7.995, 13.914], [9.98, 6.447, 5.099], [2.402, 2.49, 13.377], [4.756, 4.007, 8.248], [5.455, 6.136, 16.272], [0.583, 4.335, 8.588], [7.532, 9.783, 9.282], [0.394, 10.458, 11.826], [0.914, 9.46, 8.838], [7.845, 2.907, 6.362], [0.45, 3.599, 11.943], [2.135, 10.31, 9.407], [8.814, 4.104, 5.84], [8.344, 1.584, 5.526], [6.611, 7.559, 8.158], [1.002, 4.284, 5.445], [5.262, 9.753, 6.517], [1.362, 9.98, 6.324], [8.335, 0.04, 6.048], [10.143, 5.045, 5.939], [0.036, 8.969, 16.914], [5.351, 8.254, 5.893], [7.318, 5.181, 11.199], [10.248, 7.729, 18.042], [2.798, 0.661, 8.152], [3.539, 10.36, 18.266], [8.207, 0.135, 10.484], [5.988, 2.204, 10.141], [9.176, 7.733, 5.737], [5.084, 4.227, 6.679], [10.095, 8.07, 7.034], [2.203, 3.553, 6.271], [0.196, 9.522, 7.389], [6.27, 3.27, 6.111], [4.989, 9.603, 8.104], [1.04, 5.078, 11.593], [9.394, 0.018, 7.304], [8.736, 1.586, 10.2], [5.088, 3.597, 9.789], [2.123, 1.965, 5.966], [4.215, 9.132, 11.043], [10.122, 4.975, 18.108], [5.845, 4.85, 10.5], [6.756, 10.362, 6.388], [8.835, 9.25, 5.12], [4.216, 9.456, 14.612], [9.409, 9.856, 11.26], [10.26, 2.956, 8.761], [2.582, 0.539, 6.553], [6.294, 7.138, 6.61], [3.069, 9.103, 9.948], [7.734, 7.048, 5.929], [3.927, 8.27, 12.337], [0.1, 1.18, 12.827], [0.762, 2.618, 13.196], [7.065, 5.2, 18.32], [2.578, 5.125, 12.143], [1.432, 0.539, 10.689], [10.331, 5.324, 7.542], [7.139, 4.778, 12.777], [0.882, 5.148, 9.964], [8.731, 2.927, 9.322], [5.881, 7.405, 13.857], [3.7, 4.014, 5.862], [6.201, 8.877, 8.977], [8.763, 4.898, 20.205], [1.783, 7.368, 22.374], [5.28, 0.685, 23.901], [0.032, 0.998, 22.075], [5.279, 3.492, 23.839], [1.7, 7.624, 20.136], [8.784, 2.118, 22.369], [8.627, 1.347, 18.2], [0.164, 2.067, 18.44], [1.78, 0.685, 23.896], [10.482, 3.656, 19.775], [5.21, 2.392, 20.212], [5.284, 8.745, 23.847], [5.284, 7.369, 22.378], [9.221, 9.839, 16.581], [3.574, 7.584, 18.226], [3.534, 10.034, 23.473], [5.191, 1.263, 16.307], [0.034, 10.036, 23.471], [0.306, 6.239, 12.442], [3.532, 0.999, 22.081], [8.783, 5.932, 23.899], [5.278, 5.931, 23.901], [7.037, 8.777, 21.896], [3.5, 3.792, 19.726], [0.032, 6.251, 22.079], [5.25, 6.326, 18.389], [8.797, 7.659, 20.254], [1.781, 5.932, 23.894], [3.532, 6.252, 22.079], [1.779, 3.492, 23.834], [7.032, 6.253, 22.086], [6.884, 2.402, 18.328], [3.526, 3.522, 21.884], [0.03, 4.781, 23.463], [0.856, 9.916, 17.936], [0.032, 8.772, 21.893], [8.719, 2.366, 20.111], [0.148, 9.004, 19.837], [3.528, 4.782, 23.465], [5.281, 2.117, 22.372], [8.95, 2.601, 16.687], [4.765, 4.374, 14.304], [7.034, 10.035, 23.477], [5.196, 4.935, 19.945], [1.781, 2.117, 22.365], [7.09, 9.091, 19.698], [1.786, 8.743, 23.842], [8.781, 3.493, 23.838], [0.027, 3.523, 21.88], [5.201, 1.141, 18.396], [3.599, 8.935, 19.721], [1.925, 1.056, 18.75], [5.389, 10.164, 19.904], [7.03, 3.526, 21.886], [7.033, 1.003, 22.087], [8.784, 8.744, 23.85], [6.954, 10.394, 17.895], [6.862, 10.071, 14.44], [7.031, 4.782, 23.47], [6.951, 3.764, 19.809], [5.252, 0.619, 14.546], [8.337, 5.332, 15.505], [8.787, 0.686, 23.898], [8.675, 6.279, 18.746], [1.826, 2.394, 20.306], [5.38, 7.64, 20.13], [1.807, 10.187, 20.226], [8.93, 10.146, 19.563], [3.541, 8.775, 21.891], [0.146, 3.227, 14.521], [8.784, 7.371, 22.379], [0.779, 8.294, 15.69], [7.458, 8.347, 12.563], [3.437, 5.319, 15.748], [8.308, 4.207, 10.237], [8.97, 8.047, 13.922], [1.354, 5.246, 16.226], [0.996, 9.211, 12.633], [5.372, 1.971, 12.86], [3.448, 2.379, 18.276], [3.172, 7.004, 14.503], [7.007, 0.237, 11.617], [3.625, 5.065, 17.951], [7.689, 6.746, 11.233], [1.709, 6.255, 18.219], [7.156, 7.762, 18.085], [6.547, 5.475, 14.617], [7.357, 9.089, 16.26], [0.388, 7.726, 13.769], [4.451, 0.217, 11.309], [9.917, 4.188, 16.078], [3.782, 3.66, 12.626], [1.696, 4.82, 19.765]]}, "structure_after_r2SCAN": {"cell_angstrom": [10.5, 10.5, 29.0], "elements": "O O O O O Si O Si O O O O Si O Si O Si O Si O O O O Si O Si Si Si O Si O O O Si O Si Si O Si Si O O Si O O Si O Si O O O O O O O Si Si O O O O Si O O O O O O Si O O Si O Hf O O O O Hf Hf O O Hf O O Hf O O Hf O Hf O O O O O Hf O Hf O O O O O O O Hf O O O Hf Hf Hf O O Hf O Hf Hf O O O Hf Hf Hf O O O O O O Hf Hf Hf O O Hf O O O O O O Hf O Tm Tm O O O O O O O O O O Tm O Zr Tm Zr O Zr Zr O", "tags": "0001011101010110011000000001011011100000001011011100110001011111101111011222212112112211212122221211222212212112211212122211112221121112111112121111111111111111111111", "positions_angstrom": [[1.98, 3.914, 7.859], [7.871, 2.614, 7.976], [5.545, 5.747, 6.481], [5.65, 8.554, 10.415], [4.013, 0.08, 5.9], [5.712, 1.058, 11.308], [3.568, 3.001, 10.445], [3.901, 7.77, 13.685], [9.98, 6.447, 5.099], [2.652, 2.052, 13.348], [4.756, 4.007, 8.248], [4.653, 6.076, 15.883], [0.583, 4.335, 8.588], [7.62, 9.718, 9.197], [0.485, 10.123, 11.879], [0.914, 9.46, 8.838], [7.845, 2.907, 6.362], [0.543, 3.123, 11.986], [2.152, 10.275, 9.405], [8.814, 4.104, 5.84], [8.344, 1.584, 5.526], [6.611, 7.559, 8.158], [1.002, 4.284, 5.445], [5.262, 9.753, 6.517], [1.362, 9.98, 6.324], [8.335, 0.04, 6.048], [10.143, 5.045, 5.939], [-0.8, 9.148, 16.309], [5.351, 8.254, 5.893], [7.135, 4.991, 11.285], [9.501, 7.906, 17.46], [2.798, 0.661, 8.152], [2.754, 10.496, 17.682], [8.309, 0.05, 10.416], [5.802, 1.905, 9.914], [9.176, 7.733, 5.737], [5.084, 4.227, 6.679], [10.095, 8.07, 7.034], [2.203, 3.553, 6.271], [0.196, 9.522, 7.389], [6.27, 3.27, 6.111], [4.989, 9.603, 8.104], [0.877, 4.698, 11.674], [9.394, 0.018, 7.304], [8.772, 1.523, 10.148], [4.938, 3.329, 9.7], [2.123, 1.965, 5.966], [4.18, 8.974, 10.952], [9.58, 5.11, 17.524], [5.624, 4.404, 10.752], [6.756, 10.362, 6.388], [8.835, 9.25, 5.12], [3.686, 9.217, 14.358], [9.5, 9.796, 11.182], [10.26, 2.956, 8.761], [2.582, 0.539, 6.553], [6.294, 7.138, 6.61], [3.135, 9.045, 9.774], [7.734, 7.048, 5.929], [3.802, 7.936, 12.064], [0.342, 0.75, 13.055], [0.968, 2.235, 13.293], [6.263, 5.32, 17.768], [2.388, 4.841, 12.294], [1.537, 0.343, 10.802], [10.331, 5.324, 7.542], [7.026, 4.728, 12.894], [0.838, 4.964, 10.056], [8.728, 2.887, 9.326], [5.547, 7.271, 13.795], [3.7, 4.014, 5.862], [6.238, 8.895, 8.943], [8.048, 5.016, 19.481], [1.031, 7.451, 21.782], [4.528, 0.768, 23.31], [-0.72, 1.082, 21.484], [4.527, 3.575, 23.248], [0.952, 7.757, 19.546], [8.031, 2.201, 21.777], [7.924, 1.502, 17.666], [-0.518, 2.468, 17.692], [1.028, 0.769, 23.305], [9.796, 3.854, 19.213], [4.48, 2.465, 19.624], [4.532, 8.828, 23.256], [4.532, 7.452, 21.786], [8.284, 9.731, 15.873], [2.851, 7.737, 17.678], [2.781, 10.117, 22.881], [4.72, 0.879, 15.777], [-0.718, 10.119, 22.88], [-0.051, 5.701, 12.48], [2.78, 1.083, 21.49], [8.031, 6.016, 23.307], [4.526, 6.015, 23.31], [6.284, 8.86, 21.305], [2.731, 3.88, 19.145], [-0.72, 6.335, 21.488], [4.463, 6.437, 17.894], [8.012, 7.709, 19.601], [1.029, 6.015, 23.303], [2.78, 6.336, 21.487], [1.027, 3.576, 23.242], [6.28, 6.336, 21.494], [6.156, 2.554, 17.711], [2.774, 3.605, 21.292], [-0.722, 4.864, 22.872], [-0.212, 10.275, 17.355], [-0.72, 8.856, 21.302], [8.019, 2.484, 19.509], [-0.651, 9.136, 19.249], [2.776, 4.865, 22.874], [4.529, 2.201, 21.781], [8.164, 2.583, 15.923], [4.539, 4.144, 14.181], [6.282, 10.118, 22.886], [4.424, 5.006, 19.394], [1.029, 2.2, 21.774], [6.364, 9.166, 19.17], [1.034, 8.826, 23.251], [8.029, 3.577, 23.246], [-0.725, 3.606, 21.289], [4.478, 1.206, 17.891], [2.815, 9.072, 19.16], [1.14, 1.199, 18.093], [4.592, 10.239, 19.344], [6.278, 3.61, 21.295], [6.28, 1.086, 21.496], [8.032, 8.828, 23.259], [6.311, 10.573, 17.574], [6.093, 9.949, 13.77], [6.278, 4.866, 22.879], [6.212, 3.884, 19.22], [4.44, 0.51, 13.958], [7.908, 5.467, 15.614], [8.035, 0.769, 23.307], [7.934, 6.366, 17.96], [1.077, 2.48, 19.688], [4.615, 7.732, 19.606], [1.024, 10.309, 19.573], [8.195, 10.291, 19.125], [2.789, 8.859, 21.3], [0.5, 2.983, 14.642], [8.032, 7.455, 21.787], [0.31, 8.61, 15.333], [7.185, 8.2, 12.478], [2.756, 5.04, 15.242], [8.165, 4.064, 10.307], [8.816, 7.77, 13.575], [0.61, 5.683, 15.471], [0.968, 8.722, 12.458], [5.369, 1.952, 12.596], [2.736, 2.497, 17.635], [2.716, 6.819, 14.136], [7.053, 0.145, 11.462], [2.777, 5.169, 17.418], [7.306, 6.56, 11.103], [0.997, 6.478, 17.655], [6.29, 7.895, 17.5], [6.148, 5.397, 14.639], [6.262, 9.378, 15.818], [0.201, 7.306, 13.726], [4.422, 0.019, 11.46], [9.473, 4.066, 15.71], [3.83, 3.528, 12.398], [0.994, 4.987, 19.263]]}, "notes_on_the_results": {"known_limit": "Where our DFT code holds a lanthanide's 4f shell in the core, it uses pslibrary's PAW files with an added f projector. That projector was set by agreement with VASP, so a repeat in VASP isn't wholly independent. "}, "run_times": ["melt and quench of 2 cells with the learned potential PET-MAD, 64 runs (166 atoms): 2,627 to 6,850 s each on 4 vCPUs (AMD EPYC, Intel Xeon).", "r²SCAN relaxation in our DFT code, 128 runs (166 atoms): 137 to 1,995 s each on 16 vCPUs (AMD EPYC, Intel Xeon).", "HSE06 single point in our DFT code, 4 runs (166 atoms): 693 to 1,357 s each on 16 vCPUs (AMD EPYC, Intel Xeon)."]}